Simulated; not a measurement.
{"property": "how strain changes a hop's barrier", "host": "zircon-type ZrSiO4", "formula": "ZrSiO4", "defect": "F on a site of O paired with a vacancy of O", "symbol": "F_O–v_O", "method": "Plane-wave PAW DFT, in a supercell of 180 sites with one k-point away from Γ, Gaussian smearing of 0.01 eV and no symmetry, at 0 K and without vibrations, dispersion or spin–orbit coupling. The starts are the lowest form and the highest saddle of the lowest path for long-range travel that a search with elastic bands had found in r²SCAN, without strain and with an older build. That path keeps the vacancy within 4.2 Å of the guest. r²SCAN relaxed the atoms to 0.005 eV/Å without strain, and to 0.01 at each strain of the series. The saddle, to twice those forces, came from a minimum-mode search that tested its curvature and order once but not its ends, and was mostly followed by relaxations across that mode and our own Newton steps along it. HSE06, PBEsol and DD-r²SCAN each moved the atoms again, without strain. Each method has its own lattice and elastic constants, and its cutoff's middle is 570 eV in r²SCAN, 510 eV in HSE06, 510 eV in PBEsol and 570 eV in DD-r²SCAN. DD-r²SCAN is a dielectric-dependent global hybrid on r²SCAN, whose 25.7% of exact exchange is the inverse of r²SCAN's optical permittivity. Each relaxed cell was searched for lower electronic states. A strained one starts from the unstrained structure and magnetic order, so another form may come lower under strain. Dipoles come from the stress less the perfect supercell's, averaged over the defect's own symmetry. Charged formation energies have Kumagai and Oba's correction, with r²SCAN's static permittivity and its slope in the strain. Their dipoles take the band edge's own slope, in place of the program's estimated offset. A barrier is a plain difference of energies.", "known_error": "This kind missed its check against measurements. The main methods missed five measured migration volumes, all small, by 93% of their mean size on average. Only one was in a host with a gap, germanium, where r²SCAN has the right sign but over twice the size. No saddle's anisotropy was checked. A migration volume can depend on the supercell's size, mostly in oxides and Ge. In r²SCAN a larger supercell changed 13 of 77 migration volumes by over 10% and 0.5 Å³, with a median of 19% among those. Ten of them were among the 32 in oxides, and two among the five in Ge.", "definitions": "Strain and stress are positive in tension. The conventional cell's a lies along x and its b in the plane of x and y, and tensors are listed as xx, yy, zz, yz, xz and xy. The elastic dipole is minus the formation energy's slope in the strain, with the atoms' chemical potentials fixed. The relaxation volume is that energy's slope in the pressure, where 1 Å³ is 6.24 meV/GPa. It's the crystal's change of volume at a fixed number of sites. An atom's listed neighbours are only its nearest, and may leave out bonds that are over about a tenth longer. So these volumes and the series leave out the new site that a vacancy's atom may take elsewhere, which its formation volume and enthalpy would include. A charged defect's values depend on where its electrons go, and have the Fermi level tied to the valence band's top unless they name the conduction band. Where a strain splits either edge, dipoles and slopes take its mean. The barrier is the saddle's energy over the lowest form's, which needn't lie beside it, and leaves out the defect's formation. The migration dipole is the saddle's less the mean over the lowest form's orientations, and a positive migration volume means that pressure raises the barrier. Under biaxial strain the crystal is a film on the named plane with a free face, and under uniaxial stress a bar along the named direction with free sides, both by linear elasticity. Slopes are for the printed orientation under each equivalent plane or direction. The series takes at each sign the one that lowers the energy most, as if the defect could turn, and does so for the form and the saddle separately, so it gives the easiest copy of this hop, which needn't be enough for long-range travel. The barrier's slopes hold only while a strain splits the lowest form's orientations by less than kT.", "notes": ["Another saddle on the path lay within 0.15 eV of this one, and could become the highest under strain.", "Another form lay within 0.15 eV of the lowest, and could fall below it under strain.", "This charge needn't be the stable one at a given Fermi level.", "PBEsol has no value for the saddle, since its spin was shared out differently.", "In r²SCAN the search for lower electronic states lowered the saddle by 0.06 eV, and the values are for that lower state."], "host_crystal": {"space_group": "I4_1/amd", "a_b_c_Å": {"r²SCAN": [6.623, 6.623, 5.988], "HSE06": [6.616, 6.616, 5.966], "PBEsol": [6.616, 6.616, 5.976], "DD-r²SCAN": [6.585, 6.585, 5.952]}, "volume_per_atom_Å3": {"r²SCAN": 10.94, "HSE06": 10.88, "PBEsol": 10.9, "DD-r²SCAN": 10.75}, "bulk_modulus_GPa": {"r²SCAN": 223, "HSE06": 223, "PBEsol": 217, "DD-r²SCAN": 238}, "elastic_constants_in_r²SCAN_GPa": {"C11": 417, "C12": 66, "C13": 154, "C33": 480, "C44": 110, "C66": 49}, "band_gap_eV": {"r²SCAN": 5.24, "HSE06": 6.49, "PBEsol": 4.7, "DD-r²SCAN": 7.79}, "gap_under_pressure_meV_per_GPa": {"r²SCAN": 27.6, "HSE06": 27.5, "PBEsol": 25.8, "DD-r²SCAN": 26.8}}, "lowest_form": {"charge": 1, "net_spin_μB": 0, "structure_in_r²SCAN": {"point_group_within_0.1_Å": "1", "in_words": "One F has 1 Si at 1.78 Å, 1 Zr at 2.28 Å and 1 Zr at 2.48 Å, and lies 0.16 Å from a site of O, which in the perfect crystal has 3 neighbours at a mean 2.01 Å. A site of O, which in the perfect crystal has 3 neighbours at a mean 2.01 Å, is empty, with 1 Si at 1.32 Å, 1 Zr at 2.16 Å and 1 Zr at 2.35 Å from its middle. The host's other largest moves are Si by 0.35 Å.", "nearest_atoms_Å": ["F 0.58 -0.60 -1.00", "Si 0.39 0.76 0.12", "Zr -2.70 0.61 1.40", "Zr 0.64 -2.82 -1.56", "Zr 0.68 0.61 2.98", "Zr 0.63 0.67 -3.12"]}, "Bader_charges_and_volumes_in_r²SCAN": "F -0.88 e and 11.9 Å³; the perfect host's O -1.52 e and 13.3 Å³; the perfect host's Si +3.32 e and 2.8 Å³; the perfect host's Zr +2.77 e and 9.6 Å³", "elastic_dipole_eV": {"r²SCAN": [-6.5, -0.1, -5.2, -0.7, 2.2, -0.1], "HSE06": [-6.6, -0.2, -4.9, -0.8, 2.1, 0.0], "PBEsol": [-6.8, -0.9, -4.7, -0.7, 2.0, 0.0], "DD-r²SCAN": [-6.9, -0.1, -5.5, -0.8, 2.3, -0.1]}, "relaxation_volume_Å3": {"r²SCAN": -2.7, "HSE06": -2.6, "PBEsol": -3.0, "DD-r²SCAN": -2.6}, "relaxation_volume_with_the_Fermi_level_at_the_conduction_band_Å3": {"r²SCAN": 1.8, "HSE06": 1.8, "PBEsol": 1.2, "DD-r²SCAN": 1.7}}, "saddle": {"charge": 1, "net_spin_μB": 0, "structure_in_r²SCAN": {"point_group_within_0.1_Å": "1", "in_words": "One F has 1 Si at 1.69 Å and 1 Zr at 2.40 Å, and lies on a site of O, which in the perfect crystal has 3 neighbours at a mean 2.01 Å. One O lies between the sites, with 2 Si at 1.89 to 1.93 Å and 1 Zr at 2.14 Å. A site of O, which in the perfect crystal has 3 neighbours at a mean 2.01 Å, is empty, with 1 Si at 1.50 Å, 1 Zr at 2.24 Å and 1 Zr at 2.44 Å from its middle. A site of O, which in the perfect crystal has 3 neighbours at a mean 2.01 Å, is empty, with 1 Si at 1.41 Å and 2 Zr at 2.21 to 2.30 Å from its middle. The largest moments, in μB, are -0.24 on Si, 0.20 on Zr, 0.16 on Si and -0.12 on Zr.", "nearest_atoms_Å": ["F 0.84 1.11 1.33", "O -0.38 -0.34 -0.63", "Si -2.24 -0.90 -0.63", "Si 0.72 -0.92 -2.05", "Si 0.82 2.44 2.38", "Zr 0.88 -1.24 0.85", "Zr 0.79 2.44 -0.77", "Zr -2.54 -0.99 2.33"]}, "Bader_charges_and_volumes_in_r²SCAN": "F -0.89 e and 12.1 Å³; O -1.55 e and 13.7 Å³", "elastic_dipole_eV": {"r²SCAN": [-7.4, 5.0, -3.7, -2.4, 1.6, -2.4], "HSE06": [-7.5, 6.2, -3.2, -2.3, 1.7, -2.3], "DD-r²SCAN": [-8.6, 4.8, -4.1, -2.7, 1.6, -2.4]}, "relaxation_volume_Å3": {"r²SCAN": -1.2, "HSE06": -0.8, "DD-r²SCAN": -1.6}, "relaxation_volume_with_the_Fermi_level_at_the_conduction_band_Å3": {"r²SCAN": 3.2, "HSE06": 3.6, "DD-r²SCAN": 2.7}}, "hop": {"largest_moves_between_its_ends": "O by (2.0, 1.2, -1.4) Å", "barrier_eV": {"r²SCAN": 4.09, "HSE06": 4.26, "DD-r²SCAN": 4.44}, "migration_dipole_eV": {"r²SCAN": [-4.1, 8.3, 1.5, -2.4, 1.6, -2.4], "HSE06": [-4.2, 9.6, 1.6, -2.3, 1.7, -2.3], "DD-r²SCAN": [-5.1, 8.3, 1.3, -2.7, 1.6, -2.4]}, "migration_volume_Å3": {"r²SCAN": 1.4, "HSE06": 1.8, "DD-r²SCAN": 1.0}, "slopes_of_the_barrier": {"meV_per_%_of_biaxial_strain": {"(0 0 1)": {"r²SCAN": -32, "HSE06": -44, "DD-r²SCAN": -23}}, "meV_per_%_of_strain_under_uniaxial_stress": {"[1 0 0]": {"r²SCAN": 49, "HSE06": 51, "DD-r²SCAN": 59}, "[0 1 0]": {"r²SCAN": -80, "HSE06": -93, "DD-r²SCAN": -81}}}, "classical_rates_with_an_assumed_prefactor_of_1e13_per_s": {"at_400_°C": {"log10_of_hops_per_s": {"r²SCAN": -17.7, "HSE06": -18.9, "DD-r²SCAN": -20.2}, "factor_at_1_GPa_of_pressure": {"r²SCAN": 0.86, "HSE06": 0.82, "DD-r²SCAN": 0.9}, "range_of_the_methods_in_decades": 2.5}}}, "agreement_of_the_methods": "Each of the defect's volumes and slopes has 3 to 4 methods. Of the 8 that aren't close to zero, they agree on every sign, and their range is a median 30% of the largest size.", "series_in_r²SCAN": {"hydrostatic_pressure": {"volume_change_%": [-1.5, 0.0, 1.5], "pressure_GPa": [3.48, 0.0, -3.21], "lowest_form": {"mean_distance_from_F_to_its_1_nearest_Si_Å": [1.769, 1.776, 1.782], "mean_distance_from_an_empty_site_of_O_to_its_neighbours_Å": [1.921, 1.941, 1.961]}, "saddle": {"mean_distance_from_F_to_its_1_nearest_Si_Å": [1.686, 1.687, 1.688], "mean_distance_from_an_empty_site_of_O_to_its_neighbours_less_any_that_has_left_its_site_Å": [1.994, 2.016, 2.038]}, "barrier_eV": [4.117, 4.095, 4.059]}, "biaxial_strain_on_(0 0 1)": {"strain_%": [-2.0, -1.0, 0.0, 1.0, 2.0], "stress_GPa": [-8.51, -4.05, 0.0, 3.64, 6.89], "volume_change_per_unit_strain": 1.36, "lowest_form": {"mean_distance_from_F_to_its_1_nearest_Si_Å": [1.772, 1.774, 1.776, 1.775, 1.772], "mean_distance_from_an_empty_site_of_O_to_its_neighbours_Å": [1.908, 1.924, 1.941, 1.958, 1.976]}, "saddle": {"mean_distance_from_F_to_its_1_nearest_Si_Å": [1.684, 1.687, 1.687, 1.687, 1.685], "mean_distance_from_an_empty_site_of_O_to_its_neighbours_less_any_that_has_left_its_site_Å": [1.974, 1.994, 2.016, 2.041, 2.069]}, "barrier_eV": [4.07, 4.105, 4.095, 4.042, 3.952]}, "uniaxial_stress_along_[1 0 0]_unless_another_is_named": {"strain_%": [-1.0, 0.0, 1.0], "stress_GPa": [-3.81, 0.0, 3.53], "volume_change_per_unit_strain": 0.65, "lowest_form": {"direction": ["[1 0 0]", null, "[0 1 0]"], "mean_distance_from_F_to_its_1_nearest_Si_Å": [1.772, 1.776, 1.772], "mean_distance_from_an_empty_site_of_O_to_its_neighbours_Å": [1.922, 1.941, 1.938]}, "saddle": {"direction": ["[1 0 0]", null, "[0 1 0]"], "mean_distance_from_F_to_its_1_nearest_Si_Å": [1.683, 1.687, 1.683], "mean_distance_from_an_empty_site_of_O_to_its_neighbours_less_any_that_has_left_its_site_Å": [2.01, 2.016, 2.033]}, "barrier_eV": [4.07, 4.095, 4.035]}}, "run_times": ["r²SCAN relaxation and search for lower states of the perfect supercell, in the DFT code (180 atoms): 416 s on 8 vCPUs (AMD EPYC).", "r²SCAN relaxation and search for lower states, in the DFT code (179 atoms): 502 s on 8 vCPUs (Intel Xeon).", "r²SCAN relaxations and searches for lower states under strain of the perfect supercell, in the DFT code, 4 runs (180 atoms): 612 to 976 s each on 8 vCPUs (AMD EPYC).", "r²SCAN relaxations and searches for lower states under strain, in the DFT code (179 atoms): 4,001 s on 8 vCPUs (Intel Xeon).", "r²SCAN saddle search and search for lower states, in the DFT code (179 atoms): 4,673 s on 8 vCPUs (Intel Xeon).", "r²SCAN saddle searches and searches for lower states under strain, in the DFT code (179 atoms): 14,098 s on 8 vCPUs (Intel Xeon).", "HSE06 relaxation and search for lower states of the perfect supercell, in the DFT code (180 atoms): 40 s on one H100.", "HSE06 relaxation and search for lower states, in the DFT code (179 atoms): 44 s on one H100.", "HSE06 saddle search and search for lower states, in the DFT code (179 atoms): 66 s on one H100.", "PBEsol relaxation and search for lower states of the perfect supercell, in the DFT code (180 atoms): 130 s on 8 vCPUs (AMD EPYC).", "PBEsol relaxation and search for lower states, in the DFT code (179 atoms): 162 s on 8 vCPUs (AMD EPYC 9755).", "PBEsol saddle search and search for lower states, in the DFT code (179 atoms): 1,923 s on 8 vCPUs (AMD EPYC 9755).", "DD-r²SCAN relaxation and search for lower states of the perfect supercell, in the DFT code (180 atoms): 60 s on one H100.", "DD-r²SCAN relaxation and search for lower states, in the DFT code (179 atoms): 54 s on one H100.", "DD-r²SCAN saddle search and search for lower states, in the DFT code (179 atoms): 112 s on one H100."]}